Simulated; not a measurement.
{"formula": "Cs2O", "space_group": "R-3m", "property": "point defect", "of": {"defect": "interstitial H"}, "method": {"name": "r²SCAN+rVV10 supercell at one k-point, searched from several starting structures in PBEsol, corrected for its size, and set against HSE06's band edges", "program": "VASP 6.6.1, with our DFT code for the band edges and the permittivity, and pydefect 0.10.1 for the correction", "known_error": "Hydrogen's levels were 0.07 eV from measured ones on average in eight semiconductors; formation energies were 0.5 eV off for Schottky and Frenkel pairs, nearly all in halides, and a like calculation of neutral oxygen vacancies was 0.8 eV off."}, "notes": ["Charges from +1 to −1 were calculated, in a supercell of 48 atoms whose images lie 11.5 Å apart. There, at one mean-value k-point, away from Γ, VASP relaxed eleven defect structures with PBEsol, and then, with r²SCAN+rVV10, the best at each charge that the defect held. A relaxation stops, often at its first step in the second functional, once it is predicted to gain under 4 meV more in the first or 8 meV in the second, and that gain is counted. One that runs out of steps may have up to 50 meV left. The size correction (after Kumagai and Oba) uses a static permittivity of 5.5 to 13.6 by axis.", "The remaining notes are on the crystal's structure and ground state.", "The gap in r²SCAN+rVV10 is typically 20 to 30% too narrow, by our tests."], "caution": "Some of these results are doubtful; see the notes after them.", "values": {"host_band_gap_eV": 2.26, "stable_charges": [1, -1], "further_charges_may_be_stable": true, "transition_levels": [{"charges": "+1/-1", "above_valence_band_eV": 2.2, "below_conduction_band_eV": 0.07}], "formation_energy_with_fermi_level_at_valence_band_top_eV": {"+1": -1.39, "-1": 3.0}, "formation_energy_with_fermi_level_in_mid_gap_eV": -0.26, "growth_for_these_energies": {"favours_the_defect": "most", "chemical_potentials_from_elements_at_0_K_eV": {"H": -0.9}, "in_equilibrium_with": ["solid Cs₁₁O₃ from the Materials Project", "solid CsOH from the Materials Project"]}}, "structure": {"cell": {"a": 4.132, "c": 19.421}, "sites": [["Cs", "6c", 0, 0, 0.2553], ["O", "3a", 0, 0, 0]], "relaxed_in": "r²SCAN+rVV10", "starting_structure": "a measured one from the Crystallography Open Database"}, "ground_state": {"method": "r²SCAN+rVV10", "program": "our DFT code", "energy_above_hull_meV_per_atom": 0, "magnetic_order": "none"}, "notes_on_the_results": {"notes": ["Aligned by the mean electrostatic potential, HSE06's valence-band top lies 0.58 eV below r²SCAN+rVV10's, and its conduction-band bottom 0.12 eV above r²SCAN+rVV10's, whose gap is 1.57 eV with the supercell's settings. Unless it is said below, a deep level stays put while those edges move, so its depth changes by that edge's shift.", "The level (+1/−1) takes more than one electron at once, but there the charge 0 lies 0.02 eV higher by a hydrogen-like estimate, so near that a negative U isn't shown.", "At a charge of +1, it has 1 O at 0.97 Å. At a charge of −1, it has 6 Cs at 2.95 Å.", "From H₂ gas at 1000 K and 1 bar, whatever else that would form, H⁺ costs −1.58 eV with the Fermi level at the valence-band top.", "H₂ and O₂ are taken as no richer than at 1000 K and 1 bar, and all else is at 0 K. Steam and hydrogen's other gaseous compounds are counted only as solids at 0 K, so in a crystal that hydrogen reduces easily the true formation energy is higher. With the Fermi level less than 1.39 eV above the valence-band top its energy is below zero, so it would form until it had pushed the Fermi level back.", "The level (+1/−1) lies so near the conduction-band bottom that the charge −1 may not be stable. Only the nearest neighbours are listed, so longer bonds may be left out."]}, "run_times": {"this_property": ["Our DFT code, r²SCAN single point, 2 runs (3 atoms): 4 s (108 k-points) and 6 s (500 k-points) on 4 vCPUs (AMD EPYC).", "Our DFT code, r²SCAN single point with band energies, 3 runs (3 atoms, 108 k-points): from 4 s (bands at 11 k-points) to 5 s (bands at 19 k-points) on 4 vCPUs (AMD EPYC), summing to 14 s.", "Our DFT code, HSE06 single point with band energies (3 atoms, 108 k-points, bands at 1 k-point): 6 s on 16 vCPUs (AMD EPYC).", "Our DFT code, r²SCAN single point with band energies (3 atoms, 196 k-points, bands at 4 k-points): 3 s on 4 vCPUs (AMD EPYC 9R45).", "Our DFT code, r²SCAN DFPT Γ-point phonons, permittivity and Born charges with their ground state (3 atoms, 196 k-points, further k-points of its own for the field's response): 29 s on 4 vCPUs (Intel Xeon Platinum 8488C).", "pydefect, finite-size charge corrections, 11 runs: 2 to 4 s each on 4 vCPUs (Intel Xeon), summing to 28 s.", "Its runs, timed or not, include those on the perfect crystal, and any on an element, but not those behind its hull of competing phases."]}}